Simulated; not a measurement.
{"series": "The hop of an interstitial Cu in crystals with a gap, at the charge 0", "what_changes": "the host", "about": "These values are gathered from the members' own records, and the series may have further members that aren't given here. A pair of members is compared in the methods that have both. The methods disagree on it if two put it in opposite orders, each by more than any stated margin, and it's otherwise too close to tell if one is within that margin. Signs are counted likewise. A percentage is null where the mean size is within the margin. Agreement between methods doesn't show that they're right.", "quantities": [{"quantity": "the migration volume, in Å³", "methods_and_checks": ["Plane-wave PAW DFT, from supercells' stresses, with each method on its own lattice. This kind missed its check against measurements. The main methods missed five measured migration volumes, all small, by 93% of their mean size on average. Only one was in a host with a gap, germanium, where r²SCAN has the right sign but over twice the size. No saddle's anisotropy was checked. A migration volume can depend on the supercell's size, mostly in oxides and Ge. In r²SCAN a larger supercell changed 13 of 77 migration volumes by over 10% and 0.5 Å³, with a median of 19% among those. Ten of them were among the 32 in oxides, and two among the five in Ge."], "members": [{"member": "diamond", "r²SCAN": -1.0, "HSE06": -1.0, "PBEsol": -0.9}, {"member": "orthorhombic Si2N2O"}, {"member": "wurtzite BeO", "note": "In its lowest form the added Cu has taken a site of Be, and the atom between the sites is the Be that it ousted."}]}]}